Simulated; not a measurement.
{"formula": "SrYPt4", "space_group": "F-43m", "property": "Bader charges", "method": {"name": "r²SCAN, with Bader's analysis of the density", "program": "our DFT code", "known_error": "In our tests on over 100 crystals, our DFT code's and VASP's mean charges of an element differed by 0.01 e in the median, and by about 0.3 e at most, in perchlorates, where our DFT code's match a calculation with all the electrons."}, "notes": ["A Bader charge is not an oxidation state: in a salt it's usually smaller, and in an alloy it also counts how the atoms share the space.", "Our own script averages the atoms' charges, and gives any maximum of the density on a bond between two like atoms of a non-metal or metalloid to those atoms.", "Electrons between the atoms, as in an electride, count as an atom's unless the density has a maximum there.", "The values leave out spin–orbit coupling."], "structure": {"cell": {"a": 7.728}, "sites": [["Sr", "4a", 0, 0, 0], ["Y", "4c", 0.25, 0.25, 0.25], ["Pt", "16e", 0.6249, 0.6249, 0.6249]], "relaxed_in": "r²SCAN", "starting_structure": "a calculated one from the Alexandria database"}, "values": {"mean_charges_e": {"Sr": 1.33, "Y": 1.8, "Pt": -0.78}, "mean_basin_volumes_Å3": {"Sr": 16.0, "Y": 15.2, "Pt": 21.0}}, "ground_state": {"method": "r²SCAN", "program": "our DFT code", "energy_above_hull_meV_per_atom": 60, "magnetic_order": "none"}, "run_times": {"this_property": ["Our DFT code, r²SCAN single point with Bader charges (6 atoms, 9×9×9 k-mesh): 11 s on 4 vCPUs (AMD EPYC)."]}}